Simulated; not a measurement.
{"formula": "CrIrF6", "space_group": "R-3", "property": "band gap and magnetic moments under pressure", "method": {"name": "r²SCAN+U (U = 1 eV on Cr), from cells of slightly less and more volume with the shape and atoms relaxed, at 0 K", "program": "dft", "known_error": "In our tests of r²SCAN on nine mostly stiff crystals without moments, the gap's dE/d ln V was on average 1.0 eV from the measured one and its dE/dP 7 meV per GPa, though a soft crystal's error per GPa can be many times that, and those tests say nothing of a magnet's slopes."}, "notes": ["The slopes leave out spin–orbit coupling, which can change them.", "The remaining notes are on the crystal's structure and ground state.", "In our tests on five chlorides and bromides, the gap in r²SCAN with a U was up to 1.5 eV too narrow. We have tested no fluoride, whose gap may be several eV too narrow.", "With spin–orbit coupling a gap in r²SCAN+U is usually too narrow, so it needn't be nearer the real one than the gap without.", "r²SCAN+U can choose the wrong magnetic order, or give one to a crystal that really has none."], "values": {"gap_slope_with_pressure_meV_per_GPa": 46.9, "gap_slope_with_log_volume_eV": -2.49, "least_direct_gap_slope_with_log_volume_eV": -3.1, "log_moment_slope_with_log_volume": 0.1, "hydrostatic_bulk_modulus_GPa": 53.2}, "structure": {"cell": {"a": 4.917, "c": 13.553}, "sites": [["Cr", "3a", 0, 0, 0], ["Ir", "3b", 0, 0, 0.5], ["F", "18f", -0.0194, 0.3232, 0.4148]], "relaxed_in": "r²SCAN+U (U = 1 eV on Cr)", "starting_structure": "a calculated one from the Open Quantum Materials Database"}, "ground_state": {"method": "r²SCAN+U", "program": "dft", "energy_above_hull_meV_per_atom": 10, "band_gap_eV": 1.95, "band_gap_with_spin_orbit_eV": 1.7, "magnetic_order": "ferromagnetic"}, "notes_on_the_results": {"notes": ["With 2% less and more volume (steps of 0.02 in ln V), and the shape and atoms relaxed, in the same magnetic order, the pressure changes by +1.15 and −0.98 GPa, which is a bulk modulus of 53.2 GPa. Each 1% of volume changes a by 0.47% and c by 0.07%.", "The r²SCAN+U gap changes by +49 meV when squeezed and by −51 meV when stretched, so dE/d ln V is −2.49 eV and dE/dP is 46.9 meV per GPa.", "The least direct gap changes by +62 meV when squeezed and by −62 meV when stretched, so its dE/d ln V is −3.10 eV and its dE/dP is 58.2 meV per GPa.", "The integral of the spin density's size, which is 0.40 μB per atom, changes by −0.20% when squeezed and by +0.20% when stretched, so d ln m/d ln V is 0.10. The net moment doesn't change."]}, "run_times": {"this_property": ["r²SCAN+U relaxation in a fixed cell, 7 runs (8 atoms, 432 k-points, spin-polarised): from 8 s (1 step) to 20 s (4 steps) on 16 vCPUs (AMD EPYC), summing to 83 s.", "r²SCAN+U single point with band energies (8 atoms, 432 k-points, bands at 41 k-points, spin-polarised): 21 s on 4 vCPUs (AMD EPYC).", "r²SCAN+U single point with band energies, 2 runs (8 atoms, 432 k-points, bands at 42 k-points, spin-polarised): 8 s each on 16 vCPUs (AMD EPYC).", "Together these used 28 vCPU-minutes."]}}